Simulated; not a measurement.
{"formula": "MgZr4In", "space_group": "Cmmm", "property": "plasma frequency and Fermi velocity", "method": {"name": "r²SCAN", "program": "The DFT code and BoltzTraP2 26.3.1", "known_error": "In our tests on 28 metals, its plasma frequencies missed the measured ones by 13% in the median and were mostly too high, most of all in the magnets Fe and FeSn, at 1.7 and 2.6 times the measured."}, "notes": ["BoltzTraP2 interpolated the bands from 13020 irreducible k-points. The sums over the Fermi surface are at 300 K, without spin–orbit coupling. The plasma frequency is Drude's, unscreened. All electrons are taken to have one mean free path λ, which isn't calculated. Correlations that make electrons heavier are left out."], "values": {"plasma_frequency_eV": 3.37, "rms_fermi_velocity_1e5_m_per_s": 3.47, "resistivity_times_mean_free_path_1e-16_ohm_m2": 16.2, "lowest_plasma_frequency_eV": 2.46, "highest_plasma_frequency_eV": 3.76, "resistivity_times_mean_free_path_along_best_axis_1e-16_ohm_m2": 12.6, "resistivity_times_mean_free_path_along_worst_axis_1e-16_ohm_m2": 32.7}, "structure": {"cell": {"a": 4.392, "b": 14.214, "c": 4.354}, "sites": [["Mg", "2a", 0, 0, 0], ["Zr", "4i", 0, 0.3315, 0], ["Zr", "4j", 0, 0.1694, 0.5], ["In", "2c", 0.5, 0, 0.5]], "relaxed_in": "r²SCAN", "starting_structure": "a calculated one from the Alexandria database"}, "ground_state": {"method": "r²SCAN", "program": "dft", "energy_above_hull_meV_per_atom": 32, "magnetic_order": "none"}, "notes_on_the_results": {"notes": ["The plasma frequency is 3.76 eV along a, 3.72 along c and 2.46 along b, with a root mean square of 3.37. On their own k-mesh, these sums have 0.82 states per eV and atom at the Fermi level.", "The resistivity times λ is 12.6 × 10⁻¹⁶ Ω m² along a, 13.3 along c and 32.7 along b, with a harmonic mean of 16.2."]}, "run_times": {"this_property": ["r²SCAN single point with band energies (6 atoms, 336 k-points, bands at 110 k-points): 14 s on 4 vCPUs (AMD EPYC).", "r²SCAN single point with band energies, 15 runs (6 atoms, 336 k-points): from 7 s (bands at 264 k-points) to 26 s (bands at 2,604 k-points) on 16 vCPUs (AMD EPYC), summing to 4.0 min.", "BoltzTraP2, band interpolation and Boltzmann transport, 4 runs (6 atoms): from 5 s (6 bands, 110 irreducible k-points) to 22 s (8 bands, 1,717 irreducible k-points) on 4 vCPUs (AMD EPYC), summing to 40 s.", "BoltzTraP2, band interpolation and Boltzmann transport, 2 runs (6 atoms, 8 bands): 70 s (4,684 irreducible k-points) and 16 min (13,020 irreducible k-points) on 32 vCPUs.", "Together these used 10 vCPU-hours."]}}